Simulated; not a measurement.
{"formula": "YSc6Hf2", "space_group": "P-6m2", "property": "orbital make-up of the electronic states", "method": {"name": "r²SCAN, with Löwdin's projections of the states", "program": "our DFT code", "known_error": "In our tests on 61 crystals, our DFT code and VASP agreed within 0.05 eV on a centre and 1 point on a share nine times in ten, but another choice of orbitals often changes a share by 10 to 60% of itself, and typically moves a centre by 0.1 eV, or by 0.3 for an early metal's d and 0.7 for a metal's p."}, "notes": ["Our DFT code projects the states on free atoms' orbitals, made orthogonal by Löwdin's method, and our own script averages over energy, so counts and shares are approximate.", "A shell's centre is the mean energy of the middle 80% of its filled states, over all its element's atoms, and its marks are the means around their 10% and 90% points. Its count includes its share of the bonds, so a formally empty shell has one too.", "Energies are from the Fermi level, and states are counted down to −17 eV. A shell may have gaps between its marks, so its centre is a mean and needn't be a level. Weight in a distant band can pull a mark far out, and the centre too.", "Densities of states are of both spins, and are converged to about 5%, except beside narrow peaks and in dips. Those at the Fermi level are averaged over about 0.1 eV, so beside a steep edge they take in its tail.", "The rest of the states lies in shells that aren't named, such as most elements' outer s, or in no orbital, as between the atoms. Most metals' empty p shells aren't projected on, so their neighbours' counts and shares take in part of that weight.", "The d shells of Y and Sc are wide enough to take in part of the neighbours' states, so their weight in the filled states and at the Fermi level can be too high.", "These states are calculated without spin–orbit coupling, which would split Hf 5d.", "The remaining notes are on the crystal's structure and ground state.", "r²SCAN can give a metal moments that are too large, or that the real one lacks, and can choose the wrong order."], "caution": "The crystal's structure or ground state is in some doubt; see the notes after the results.", "structure": {"cell": {"a": 3.3, "c": 24.05}, "sites": [["Y", "1a", 0, 0, 0], ["Sc", "2g", 0, 0, 0.2298], ["Sc", "2g", 0, 0, 0.436], ["Sc", "2h", "1/3", "2/3", 0.119], ["Hf", "2h", "1/3", "2/3", 0.3336]], "relaxed_in": "r²SCAN", "starting_structure": "a calculated one from the Alexandria database"}, "values": {"filled_shells": {"Y 4d": {"electrons_per_atom": 2.3, "centre_eV": -1.19, "lower_mark_eV": -2.3, "upper_mark_eV": -0.3}, "Sc 3d": {"electrons_per_atom": 1.8, "centre_eV": -0.94, "lower_mark_eV": -2.2, "upper_mark_eV": -0.2}, "Hf 5d": {"electrons_per_atom": 3.1, "centre_eV": -1.25, "lower_mark_eV": -2.6, "upper_mark_eV": -0.3}}, "states_at_the_fermi_level_per_eV_per_atom": 0.73, "mean_states_per_eV_per_atom_in_ranges_from_the_fermi_level": {"−1.5 to 0 eV": 1.21, "−0.3 to 0 eV": 0.95, "0 to 0.3 eV": 0.91, "0 to 1.5 eV": 1.43}, "shares_at_the_fermi_level_percent": {"Sc 3d": 56, "Hf 5d": 24, "Y 4d": 8, "the rest": 12}, "states_at_the_fermi_level_per_eV_per_atom_of_its_element": {"Y 4d": 0.54, "Sc 3d": 0.61, "Hf 5d": 0.79}}, "ground_state": {"method": "r²SCAN", "program": "our DFT code", "energy_above_hull_meV_per_atom": 66, "magnetic_order": "ferrimagnetic", "kind_of_order_is_decided_in_this_method": false}, "notes_on_the_results": {"notes": ["Within 1.5 eV of the Fermi level the density of states, per eV and atom and averaged over about 0.1 eV, is highest (2.08) at +1.20 eV. Within 1.5 eV of the Fermi level it is lowest (0.73) at the Fermi level.", "The remaining notes are on the crystal's structure and ground state.", "The magnetic order is undecided, since the lowest states are too close to rank with confidence."]}, "run_times": {"this_property": ["Our DFT code, r²SCAN single point with density of states (9 atoms, 432 k-points, 1,587-point k-mesh for the density of states, spin-polarised): 93 s on 16 vCPUs (AMD EPYC)."]}}